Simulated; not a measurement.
{"material": "amorphous SiO₂/largely crystalline HfO₂ with an oxide layer of 75% W and 25% Lu", "family": "dipole layers between amorphous silica and largely crystalline hafnia", "design": {"dopant": "Lu", "codopant": "W", "share": 75}, "added_cations_1e14_per_cm2": {"Lu": 1.81, "W": 5.44}, "method": "Learned potentials made this structure. NEP89 quenched the two films, and PET-MAD relaxed them, and then, with every mass set to 25 u, melted the middle of the stack at 5000 K, held it at 3200 K for 4.5 ps, cooled it to 1400 K in 9 ps and then to 100 K, and relaxed it. r²SCAN at 500 eV (PAW, Γ point, dipole correction) then relaxed it for up to 12 steps, towards 0.12 eV/Å. Atoms tagged 0 stayed where the potentials put them, and those tagged 2 moved as one body. The undoped stacks' and crystalline oxides' values were calculated beforehand in the DFT code, with the same PAW files. A threshold shift is the vacuum step of a blank, which is the same stack with a layer of HfO₂, less this stack's.", "check_against_measurements": "This method missed its check: for six elements, differences between mean shifts were 0.32 V off, where 0.25 was allowed and predicting no change gives 0.44. That supports a large change's direction, and not its size. The other quantities are unchecked. No measured shift was compared for Lu. No measured shift was compared for W.", "limits": "There is no silicon channel, gate metal or fixed charge, and the layer was put at the interface by hand. The potentials have no explicit long-range electrostatics. PET-MAD's energies favour large dipoles more than r²SCAN's do, so it probably exaggerates differences between layers. The slab's free faces can set its gap. The melt's height is fixed by an assumed volume for each oxide, which the added thickness mostly repeats.", "note": "This is one small glass. Its step scatters from glass to glass by 0.6 to 1.2 V, depending on the layer, so only the mean of many is a prediction. A state's shares are as the DFT code divides it among the atoms, and another division would give other shares.", "zero_of_the_shifts": "The blank only adds HfO₂ to HfO₂, which should shift nothing, yet its vacuum step lies 0.26 ± 0.05 V from that of the stack with no layer, for an unknown cause. So the zero of these shifts is unsure by about that much, and those from the blank were mostly more negative than the measured ones. This layer's mean shift is negative from the blank and positive from the stack with no layer, so the calculation doesn't show which way it moves a threshold.", "threshold_shift_of_all_cells_V": {"mean": -0.038, "standard_error": 0.074, "cells": 126, "mean_from_the_stack_with_no_layer": 0.243}, "r2SCAN": {"vacuum_step_hafnia_less_silica_eV": -2.919, "slab_gap_eV": 2.316, "highest_filled_state_shares": {"O": 0.95, "Si": 0.02, "Hf": 0.01, "W": 0.0, "Lu": 0.02}, "lowest_empty_state_shares": {"O": 0.36, "Si": 0.0, "Hf": 0.05, "W": 0.58, "Lu": 0.01}, "threshold_shift_V": 1.094, "largest_force_left_eV_per_angstrom": 0.082, "dopants": {"Lu": {"effective_coordination_number": 4.75, "oxygen_bond_angstrom": 2.156, "share_of_its_oxygens_on_Si": 0.22, "share_of_its_oxygens_on_Hf": 0.56}, "W": {"effective_coordination_number": 4.32, "oxygen_bond_angstrom": 1.821, "share_of_its_oxygens_on_Si": 0.14, "share_of_its_oxygens_on_Hf": 0.64}}, "Si_O_Si_bridges": 45, "oxygens_on_one_Si": 6, "O_O_bonds": 0}, "structure_from_the_learned_potentials": {"cell_angstrom": [10.5, 10.5, 30.0], "elements": "O Si O O O O O O Si Si O O O Si O O O Si O O Si O O O Si Si O Si Si Si Si O O O O O O Si Si O Si O Si O O O O O Si Si O O O Si O O O Si O O Si O Si O O Si Si O O O O O Hf O O O Hf O O O O O O O O O Hf O Hf O O O O O O O Hf O O O O O Hf O Hf O O O Hf O Hf Hf Hf O O O Hf O Hf Hf O O O Hf Hf O Hf O Hf O O Hf O O O Hf O Hf Hf Hf O Hf O O O O W O O O W O O O O O O O O Lu Lu O O O W W O W O W O O O", "tags": "11000011000111110101000110110001100010001001010111000100100101010110100021211122221122221212212211122111121222221212111121122122212211111212211111111111111111111111111111111", "positions_angstrom": [[1.133, 4.906, 10.74], [0.656, 1.31, 9.167], [7.84, 9.416, 5.541], [8.157, 5.403, 7.331], [1.144, 0.239, 5.788], [3.814, 4.537, 5.529], [8.021, 9.514, 9.608], [6.493, 0.966, 9.693], [5.002, 1.686, 6.064], [2.759, 5.348, 6.491], [5.724, 2.92, 5.318], [4.89, 1.707, 12.462], [5.669, 9.013, 10.338], [5.037, 0.484, 13.532], [5.63, 7.094, 12.162], [3.456, 6.002, 11.26], [7.448, 3.324, 8.839], [10.272, 4.037, 10.673], [1.737, 1.59, 7.91], [1.28, 9.781, 12.892], [8.158, 5.497, 5.703], [0.932, 2.723, 5.59], [3.029, 6.828, 5.91], [9.282, 4.914, 9.721], [8.887, 9.126, 10.932], [9.995, 9.21, 8.594], [10.091, 8.452, 10.065], [2.37, 4.916, 11.728], [6.322, 9.556, 6.107], [4.019, 7.942, 6.525], [8.679, 4.283, 8.381], [5.51, 5.763, 9.793], [0.07, 2.648, 9.882], [1.177, 5.092, 6.39], [6.14, 9.698, 7.725], [0.122, 8.522, 5.545], [0.362, 1.728, 12.767], [4.744, 5.787, 8.387], [5.435, 4.437, 5.772], [9.903, 0.354, 8.643], [5.066, 5.828, 11.36], [5.652, 0.36, 5.447], [0.051, 3.935, 6.168], [5.431, 4.422, 12.093], [9.838, 3.474, 7.563], [5.004, 2.953, 10.032], [8.956, 8.503, 7.581], [1.306, 0.543, 10.471], [0.569, 0.329, 11.936], [6.122, 2.367, 8.999], [4.578, 7.365, 7.962], [5.369, 8.294, 5.694], [9.338, 4.465, 5.214], [6.208, 8.562, 11.827], [8.583, 6.984, 5.303], [2.973, 9.179, 6.435], [9.67, 3.872, 12.141], [1.333, 9.26, 6.392], [5.412, 1.902, 7.609], [3.059, 3.448, 11.811], [9.041, 8.372, 5.959], [5.75, 9.708, 12.846], [1.845, 1.586, 6.29], [7.83, 8.354, 11.866], [5.596, 4.886, 7.334], [4.641, 3.054, 11.623], [6.509, 9.918, 9.28], [3.397, 1.702, 5.881], [9.505, 10.378, 11.703], [3.217, 5.222, 8.074], [0.969, 8.95, 7.948], [6.674, 5.241, 5.074], [6.519, 7.742, 24.5], [1.196, 2.281, 20.326], [10.475, 6.003, 24.873], [1.783, 5.137, 20.421], [7.995, 9.355, 19.31], [9.305, 2.442, 21.349], [2.417, 9.499, 24.921], [5.222, 9.491, 24.87], [2.735, 4.244, 23.097], [0.016, 4.255, 22.91], [7.273, 7.445, 20.21], [9.407, 4.136, 19.468], [2.417, 5.993, 24.914], [7.991, 0.745, 23.109], [6.517, 0.742, 24.497], [7.663, 9.496, 24.926], [0.211, 3.927, 20.879], [0.022, 0.746, 22.913], [3.986, 1.906, 16.899], [10.467, 2.506, 24.864], [2.741, 0.744, 23.105], [1.718, 7.454, 19.473], [5.272, 7.736, 22.912], [7.994, 7.749, 23.116], [0.864, 7.556, 17.368], [3.528, 0.404, 19.357], [4.241, 8.004, 19.22], [5.265, 4.241, 22.904], [2.411, 2.498, 24.915], [4.01, 9.39, 21.293], [5.442, 7.823, 20.841], [9.298, 9.409, 21.109], [5.014, 0.817, 20.757], [0.024, 7.76, 22.921], [6.01, 1.048, 14.768], [7.988, 4.25, 23.104], [3.855, 5.993, 23.387], [7.658, 2.495, 24.915], [9.106, 5.999, 23.4], [1.268, 4.248, 24.493], [9.72, 4.453, 16.623], [5.27, 0.738, 22.909], [8.481, 0.882, 19.491], [5.22, 5.987, 24.865], [8.385, 5.991, 19.203], [7.601, 8.36, 14.932], [0.151, 7.838, 20.786], [9.886, 0.702, 16.731], [5.216, 2.494, 24.862], [0.323, 5.706, 18.101], [5.564, 10.169, 17.369], [1.273, 7.749, 24.503], [1.268, 0.748, 24.498], [6.158, 2.28, 20.002], [3.857, 9.494, 23.392], [7.663, 5.992, 24.924], [9.101, 2.499, 23.39], [6.972, 4.682, 19.974], [10.473, 9.507, 24.884], [3.852, 2.495, 23.386], [4.029, 2.542, 21.314], [8.013, 4.819, 17.575], [8.288, 9.911, 17.312], [7.891, 2.846, 18.953], [4.055, 4.626, 19.054], [6.513, 4.243, 24.492], [10.335, 0.797, 20.557], [9.11, 9.499, 23.404], [2.742, 7.747, 23.108], [5.184, 4.16, 20.702], [1.835, 3.633, 17.975], [9.601, 6.097, 21.121], [9.491, 2.592, 17.388], [6.328, 9.793, 20.336], [5.557, 1.185, 16.551], [7.781, 2.113, 12.865], [9.164, 3.876, 14.797], [3.905, 5.316, 15.084], [8.515, 8.205, 16.347], [9.69, 7.957, 18.971], [1.854, 7.6, 15.32], [1.418, 9.569, 20.712], [1.868, 5.488, 13.194], [3.734, 0.037, 14.328], [10.345, 9.085, 16.269], [9.642, 6.712, 16.195], [0.338, 0.451, 18.627], [2.13, 1.526, 18.056], [1.889, 9.827, 14.82], [1.298, 0.913, 16.178], [1.156, 4.664, 15.684], [9.333, 1.209, 14.878], [9.29, 2.524, 13.523], [2.282, 5.818, 14.946], [7.518, 7.518, 17.722], [2.84, 9.12, 19.494], [6.798, 2.226, 17.322], [2.358, 5.146, 18.677], [4.525, 6.039, 21.265], [2.628, 6.345, 17.293], [2.238, 9.254, 17.793]]}, "structure_after_r2SCAN": {"cell_angstrom": [10.5, 10.5, 30.0], "elements": "O Si O O O O O O Si Si O O O Si O O O Si O O Si O O O Si Si O Si Si Si Si O O O O O O Si Si O Si O Si O O O O O Si Si O O O Si O O O Si O O Si O Si O O Si Si O O O O O Hf O O O Hf O O O O O O O O O Hf O Hf O O O O O O O Hf O O O O O Hf O Hf O O O Hf O Hf Hf Hf O O O Hf O Hf Hf O O O Hf Hf O Hf O Hf O O Hf O O O Hf O Hf Hf Hf O Hf O O O O W O O O W O O O O O O O O Lu Lu O O O W W O W O W O O O", "tags": "11000011000111110101000110110001100010001001010111000100100101010110100021211122221122221212212211122111121222221212111121122122212211111212211111111111111111111111111111111", "positions_angstrom": [[1.211, 4.916, 10.608], [0.667, 1.298, 9.148], [7.84, 9.416, 5.541], [8.157, 5.403, 7.331], [1.144, 0.239, 5.788], [3.814, 4.537, 5.529], [8.066, 9.579, 9.652], [6.479, 0.972, 9.696], [5.002, 1.686, 6.064], [2.759, 5.348, 6.491], [5.724, 2.92, 5.318], [4.959, 1.748, 12.435], [5.72, 8.99, 10.319], [5.234, 0.545, 13.49], [5.646, 7.116, 12.173], [3.508, 6.035, 11.221], [7.448, 3.324, 8.839], [10.345, 4.051, 10.612], [1.737, 1.59, 7.91], [1.53, 9.827, 12.852], [8.158, 5.497, 5.703], [0.932, 2.723, 5.59], [3.029, 6.828, 5.91], [9.293, 4.907, 9.723], [8.94, 9.092, 10.938], [9.995, 9.21, 8.594], [10.106, 8.414, 10.04], [2.413, 4.946, 11.636], [6.322, 9.556, 6.107], [4.019, 7.942, 6.525], [8.679, 4.283, 8.381], [5.556, 5.782, 9.776], [0.096, 2.631, 9.88], [1.177, 5.092, 6.39], [6.14, 9.698, 7.725], [0.122, 8.522, 5.545], [0.471, 1.712, 12.702], [4.744, 5.787, 8.387], [5.435, 4.437, 5.772], [9.903, 0.354, 8.643], [5.116, 5.855, 11.336], [5.652, 0.36, 5.447], [0.051, 3.935, 6.168], [5.479, 4.448, 12.07], [9.838, 3.474, 7.563], [5.008, 2.981, 10.006], [8.956, 8.503, 7.581], [1.342, 0.51, 10.425], [0.683, 0.29, 11.91], [6.126, 2.369, 8.985], [4.578, 7.365, 7.962], [5.369, 8.294, 5.694], [9.338, 4.465, 5.214], [6.269, 8.554, 11.795], [8.583, 6.984, 5.303], [2.973, 9.179, 6.435], [9.839, 3.915, 12.128], [1.333, 9.26, 6.392], [5.412, 1.902, 7.609], [3.101, 3.485, 11.801], [9.041, 8.372, 5.959], [5.887, 9.747, 12.801], [1.845, 1.586, 6.29], [7.879, 8.292, 11.84], [5.596, 4.886, 7.334], [4.682, 3.091, 11.594], [6.54, 9.927, 9.272], [3.397, 1.702, 5.881], [9.637, 10.253, 11.792], [3.217, 5.222, 8.074], [0.969, 8.95, 7.948], [6.674, 5.241, 5.074], [6.922, 7.744, 24.403], [1.549, 2.288, 20.191], [10.879, 6.006, 24.776], [2.125, 5.149, 20.33], [8.36, 9.39, 19.244], [9.7, 2.437, 21.279], [2.82, 9.502, 24.824], [5.625, 9.493, 24.773], [3.139, 4.246, 23.0], [0.42, 4.257, 22.813], [7.644, 7.475, 20.152], [9.723, 4.124, 19.407], [2.821, 5.996, 24.818], [8.395, 0.747, 23.012], [6.921, 0.745, 24.4], [8.067, 9.498, 24.83], [0.563, 3.932, 20.767], [0.426, 0.748, 22.816], [4.272, 1.996, 16.839], [10.871, 2.509, 24.767], [3.145, 0.747, 23.008], [2.088, 7.451, 19.383], [5.676, 7.738, 22.815], [8.398, 7.751, 23.019], [1.15, 7.564, 17.262], [3.856, 0.42, 19.247], [4.595, 8.014, 19.102], [5.668, 4.243, 22.807], [2.815, 2.501, 24.818], [4.367, 9.388, 21.192], [5.798, 7.832, 20.729], [9.673, 9.426, 21.035], [5.345, 0.829, 20.639], [0.428, 7.763, 22.824], [6.286, 1.144, 14.638], [8.392, 4.253, 23.007], [4.259, 5.996, 23.29], [8.062, 2.498, 24.818], [9.51, 6.001, 23.303], [1.671, 4.25, 24.396], [9.999, 4.466, 16.495], [5.674, 0.74, 22.812], [8.818, 0.916, 19.412], [5.624, 5.989, 24.768], [8.736, 5.997, 19.126], [7.843, 8.335, 14.883], [0.514, 7.841, 20.677], [10.142, 0.732, 16.626], [5.62, 2.496, 24.766], [0.596, 5.746, 18.053], [5.818, 10.203, 17.192], [1.677, 7.751, 24.406], [1.672, 0.75, 24.401], [6.474, 2.291, 19.882], [4.261, 9.497, 23.295], [8.067, 5.994, 24.828], [9.505, 2.502, 23.293], [7.302, 4.698, 19.898], [10.877, 9.509, 24.787], [4.256, 2.497, 23.289], [4.387, 2.548, 21.226], [8.328, 4.815, 17.524], [8.568, 9.905, 17.241], [8.195, 2.876, 18.818], [4.404, 4.682, 18.938], [6.917, 4.246, 24.395], [10.696, 0.808, 20.446], [9.514, 9.502, 23.307], [3.146, 7.749, 23.012], [5.522, 4.173, 20.588], [2.158, 3.67, 17.904], [9.965, 6.107, 21.038], [9.805, 2.617, 17.315], [6.658, 9.811, 20.205], [5.815, 1.238, 16.42], [7.944, 2.133, 12.76], [9.313, 3.899, 14.741], [4.085, 5.354, 14.792], [8.787, 8.201, 16.28], [10.042, 7.996, 18.888], [2.072, 7.598, 15.215], [1.784, 9.569, 20.606], [1.868, 5.533, 13.089], [4.012, 0.11, 14.426], [10.619, 9.105, 16.189], [9.947, 6.732, 16.093], [0.648, 0.428, 18.538], [2.418, 1.548, 17.945], [2.141, 9.838, 14.778], [1.542, 0.957, 16.087], [1.421, 4.604, 15.596], [9.49, 1.239, 14.831], [9.436, 2.55, 13.445], [2.45, 5.818, 14.795], [7.83, 7.478, 17.652], [3.186, 9.13, 19.357], [7.099, 2.22, 17.208], [2.698, 5.182, 18.582], [4.878, 6.049, 21.174], [2.894, 6.342, 17.16], [2.582, 9.256, 17.661]]}, "run_times": ["melt and quench of 2 cells with the learned potential PET-MAD, 64 runs (173 atoms): 2,756 to 6,761 s each on 4 vCPUs (AMD EPYC, Intel Xeon).", "r²SCAN relaxation, 127 runs (173 atoms): 136 to 1,190 s each on 16 vCPUs (AMD EPYC, Intel Xeon).", "HSE06 single point, 4 runs (173 atoms): 491 to 932 s each on 16 vCPUs (AMD EPYC, Intel Xeon)."]}